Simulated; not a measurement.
{"formula": "Na3NpI7", "space_group": "Cm", "property": "relaxed structure and formation energy", "method": {"name": "r²SCAN+rVV10", "program": "dft", "known_error": "On compounds of Pa to Cm in our tests, with or without rVV10, it missed over 50 measured formation enthalpies by 0.07 to 0.08 eV per atom and 147 volumes by 2.2% on average. Its competing phases and elements may have used any of our builds."}, "notes": ["A learned potential took the relaxation's first steps, and DFT finished it. No distortion of lower symmetry was looked for, except any that an order of spins or orbitals brings, so the crystal may be unstable against one.", "The values with spin–orbit coupling rest on a further run, with no atom moved and the spins started along c. All the others leave it out. With Pa to Cm we haven't tested the coupling's effect on the formation energy against measurement, and it can differ much between functionals and between programs.", "In our tests the cohesive energies of Th to Cm missed by up to 1 eV per atom.", "A label such as Na1 counts that element's sites, in the structure's order.", "The formation energy is relative to bcc Na, α-Np and solid I₂.", "Our list of phases has no other structure of this formula, so none was compared.", "A partly filled 5f shell has several states in r²SCAN, and a calculation can end in one that is up to 0.1 eV per atom above the lowest, with another gap and another ranking of the magnetic orders.", "The moments on neptunium are the spins alone, without the orbital moment, which opposes the spin and is usually as large or larger. The real moments on neptunium, and their order, may be quite different, or they may vanish.", "Neptunium has no stable isotope, so this crystal is radioactive.", "Its gap is called direct or indirect in the zone of the magnetic cell, which is twice as large as the crystal's primitive cell and folds its bands. r²SCAN puts the filled 5f levels of neptunium too high and the empty ones too low, so the real gap may be much wider than r²SCAN's, as it was by 1.5 to 2 eV in our tests of three dioxides.", "r²SCAN+rVV10 can choose the wrong magnetic order, or give one to a crystal that really has none."], "structure": {"cell": {"a": 14.642, "b": 9.028, "c": 7.892, "beta": 112.97}, "sites": [["Na", "2a", 0, 0, 0], ["Na", "4b", 0.0248, 0.27, 0.4623], ["Np", "2a", 0.5269, 0, 0.9682], ["I", "2a", 0.3909, 0, 0.1723], ["I", "2a", 0.6591, 0, 0.7522], ["I", "2a", 0.9139, 0, 0.2847], ["I", "4b", 0.1538, 0.2629, 0.2141], ["I", "4b", 0.3991, 0.2356, 0.7183]], "relaxed_in": "r²SCAN+rVV10", "before_relaxation": {"source": "a calculated one from the Alexandria database", "space_group": "Cm", "cell": {"a": 15.739, "b": 9.256, "c": 8.123, "beta": 112.47}, "sites": [["Na", "2a", 0, 0, 0], ["Na", "4b", 0.0232, 0.2743, 0.4493], ["Np", "2a", 0.5292, 0, 0.9589], ["I", "2a", 0.4018, 0, 0.1594], ["I", "2a", 0.6494, 0, 0.7398], ["I", "2a", 0.9253, 0, 0.2899], ["I", "4b", 0.1469, 0.2686, 0.2], ["I", "4b", 0.4116, 0.2337, 0.7201]]}}, "values": {"formation_energy_eV_per_atom": -1.246, "energy_above_hull_meV_per_atom": 75, "cohesive_energy_eV_per_atom": 2.93, "band_gap_eV": 1.0, "gap_is_direct": false, "least_direct_gap_eV": 1.06, "density_g_per_cm3": 4.13, "volume_Å3_per_atom": 43.66, "magnetic_order": "antiferromagnetic", "kind_of_order_is_decided_in_this_method": true, "net_moment_μB_per_formula_unit": 0.0, "formation_energy_with_spin_orbit_eV_per_atom": -1.232, "band_gap_with_spin_orbit_eV": 0.91, "dimensions_of_bonding": 2, "is_polar": true, "nearest_neighbours_Å": {"Na–I": 2.96, "Np–I": 3.0}, "neighbours": {"Na1": "5 I (1 at 2.97, 2 at 3.20 and 2 at 3.25 Å) [NaI₅ square pyramid]", "Na2": "5 I at 2.96 to 3.22 Å [NaI₅ square pyramid]", "Np": "6 I (2 at 3.00, 3 at 3.01 and 1 at 3.04 Å) [NpI₆ octahedron]", "I1, I2, I4 and I5": "1 Np at 3.00 to 3.04 Å and 2 Na at 3.15 to 3.25 Å", "I3": "3 Na (2 at 2.96 and 1 at 2.97 Å)"}, "lowest_mixture_of_other_formulas": [{"formula": "NaI", "space_group": "Fm-3m", "share_of_atoms": 0.545, "formation_energy_eV_per_atom": -1.472, "structure_is_from": "the Materials Project"}, {"formula": "NpI3", "space_group": "Cmcm", "share_of_atoms": 0.364, "formation_energy_eV_per_atom": -1.425, "structure_is_from": "the Materials Project"}, {"formula": "I2", "share_of_atoms": 0.091}], "energy_above_that_mixture_meV_per_atom": 75}, "notes_on_the_results": {"notes": ["The hull is built from a list of measured and predicted phases of these elements, in the same method. Most of those were relaxed by a learned potential and then loosely by DFT, which in a few left the potential's cell as it was. Where a further search of such a phase's structure and magnetic order ended lower and lowers the hull, that result counts.", "Through its 5 I, each Na shares edges with 2 Na and 2 Np, and corners with 2 Na (Na–I–Na 103 to 111°). Through its 6 I, Np shares edges with 6 Na.", "The strongest bonds, judged by their lengths, form layers, and the shortest contact between those is I–I at 4.20 Å."]}, "run_times": {"relaxation_and_ground_state": ["The learned potential PET-OMat, first guess at the structure, which DFT may not use (11 atoms): 7 s on 4 vCPUs (AMD EPYC).", "r²SCAN+rVV10 single point, 5 runs (11 atoms, spin-polarised): from 95 s (30 k-points, light settings) to 5.1 min (24 k-points) on 4 vCPUs (Intel Xeon), summing to 12 min.", "r²SCAN+rVV10 single point, 15 runs (spin-polarised): from 32 s (11 atoms, 48 k-points, light settings) to 5.3 min (44 atoms, 16 k-points, light settings) on 16 vCPUs (Intel Xeon), summing to 28 min.", "r²SCAN+rVV10 relaxation, 4 runs (spin-polarised): from 2.8 min (11 atoms, 48 k-points, 2 steps) to 11 min (11 atoms, 24 k-points, 12 steps) on 16 vCPUs (Intel Xeon), summing to 27 min.", "r²SCAN+rVV10 single point with band energies, 4 runs (22 atoms, spin-polarised): from 3.7 min (8 k-points, bands at 13 k-points) to 11 min (40 k-points, bands at 80 k-points) on 16 vCPUs (Intel Xeon), summing to 28 min.", "r²SCAN+rVV10+SOC single point with band energies (22 atoms, 8 k-points, bands at 13 k-points): 11 min on 16 vCPUs (Intel Xeon).", "Together these used 26 vCPU-hours."]}}